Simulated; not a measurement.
{"material": "AlN with Mg on 8.33% of the cation sites and Si on 8.33% of the cation sites, as a (0001) film at -1% biaxial strain", "wanted": "its permittivity, stiffness and piezoelectric constants", "series": ["AlN with 4 Mg on cation sites and 4 X on cation sites, in a cell of 48 formula units, as a film at -1% strain: the element X changes", "AlN with 4 Mg on cation sites and 4 Si on cation sites, in a cell of 48 formula units, as a film: the strain changes", "AlN with 4 X on cation sites and 4 Si on cation sites, in a cell of 48 formula units, as a film at -1% strain: the element X changes", "AlN with n Mg on cation sites and n Si on cation sites, in a cell of 48 formula units, as a film at -1% strain: the number n changes"], "method": "Plane-wave PAW DFT in our DFT code, at 0 K, in a neutral periodic cell of 48 formula units, Al40Mg4Si4N48, with a smooth cutoff centred at 570 eV (510 in HSE06). Structures were searched with the learned potential PET-MAD, and relaxed on the forces of r²SCAN+rVV10. The cations are in one fixed quasi-random arrangement. The film is a bulk cell with no surfaces, whose plane is held at this strain from the same composition's stress-free wurtzite phase (positive is tensile). Its height is free. Values in r²SCAN, PBEsol and LDA are each relaxed again in that functional, on its own lattice. Gaps are between the last filled and the first empty level on four k-points that include Γ, after a search for lower electronic states, and HSE06's are on the r²SCAN+rVV10 structures. Optical permittivities and Born charges are by perturbation theory, on k-points that our DFT code refines. The ions' harmonic response, the stiffness and the Berry phases are by finite differences on the k-point (¼, ¼, ¼).", "definitions": "Permittivities are relative and at fixed strain, stiffnesses are at fixed field, and piezoelectric constants are the proper ones. All are those of one domain, with no part from moving walls, hopping defects or a change of phase. Axis 3 is c, from a cation to the anion that it bonds along c, and the tensors are averaged about it. d33f = e33/C33 and e31f = e31 − e33·C13/C33 are a clamped film's, kt² = e33²/(e33² + ε₀·ε33·C33), and the sound speed is the longitudinal one at open circuit. Stiffnesses are the slopes of the stress in the strained state, and C13 is that of σ3. The effective polar frequency is that at which one vibration with all the Born charges' strength would give the ions' part of the permittivity. The shifts are means along axis 3, for a field or a strain along it, and linearity is tested only there. Coordinations are Hoppe's effective ones.", "known_errors": ["Mean errors of r²SCAN+rVV10 against measurements at room temperature, with marks that were set beforehand: undoped wurtzites' stiffness, 5% on 15 values (mark 10%); undoped wurtzites' piezoelectric constants, 17% on 6 values (mark 20%); undoped wurtzites' static permittivity, 8% on 5 values (mark 15%); AlScN's stiffness, 5% on 14 values (mark 10%) and 8% on 6 changes with doping (mark 50%); AlScN's piezoelectric constants e, 10% on 11 values (mark 20%) and 22% on 2 changes with doping (mark 50%); AlScN's piezoelectric constants d, 13% on 7 values (mark 30%); d33 in wurtzite alloys other than AlScN, 57% on 4 values (mark 30%), which misses; their gain in d33, 37% on 6 changes with doping (mark 50%); AlN alloys' coupling, 36% on 7 values (mark 30%) and 65% on 2 changes with doping (mark 50%), which misses; AlN alloys' sound speed, 6% on 5 values (mark 7%) and 20% on 3 changes with doping (mark 50%); AlN alloys' static permittivity, 19% on 8 values (mark 20%); wurtzites' optical permittivity, 12% on 11 values (mark 10%) and 37% on 5 changes with doping (mark 50%), which misses.", "For AlN and its alloys alone, the sizes were off by these amounts: static permittivity −35 to +15% (9 values); constants e −13 to +24% (14 values); constants d −22 to +28% (9 values); coupling −4 to +94% (7 values); stiffness −16 to +14% (19 values); optical permittivity −6 to −3% (3 values).", "Most alloys' measured values are films' or resonators', and laboratories differ by up to about half, so that error may not all be the method's. Strained films, GaN's piezoelectric constants and hosts other than AlN, GaN and ZnO weren't checked against measurements.", "Against denser k-meshes, in three alloys, the semilocal permittivities, stiffnesses and e33 moved by 0.2% at most, and the shears' e by under 2%.", "In 8 polar cells VASP, along our DFT code's patterns of shifts, differed on average by 12.6% in the ions' part of ε33, 1.2% in e33 and 0.3% in C33.", "In 12 nitride alloys, the standard deviation between two or three quasi-random arrangements was 0 to 8% in e33, 1 to 12% in d33f and 0 to 5% in ε33."], "phases": {"wurtzite": {"static_permittivity_33": {"r²SCAN+rVV10": 9.14, "r²SCAN": 9.17, "PBEsol": 9.79, "LDA": 9.53}, "static_permittivity_11": {"r²SCAN+rVV10": 7.77, "r²SCAN": 7.79, "PBEsol": 8.3, "LDA": 8.1}, "optical_permittivity_33": {"r²SCAN+rVV10": 4.41, "r²SCAN": 4.4, "PBEsol": 4.81, "LDA": 4.71}, "optical_permittivity_11": {"r²SCAN+rVV10": 4.19, "r²SCAN": 4.18, "PBEsol": 4.55, "LDA": 4.46}, "e33_C_per_m2": {"r²SCAN+rVV10": 1.31, "r²SCAN": 1.26, "PBEsol": 1.38, "LDA": 1.44}, "e31_C_per_m2": {"r²SCAN+rVV10": -0.65, "r²SCAN": -0.63, "PBEsol": -0.68, "LDA": -0.71}, "e15_C_per_m2": {"r²SCAN+rVV10": -0.39, "r²SCAN": -0.37, "PBEsol": -0.42, "LDA": -0.44}, "d33f_pm_per_V": {"r²SCAN+rVV10": 3.34, "r²SCAN": 3.23, "PBEsol": 3.81, "LDA": 3.81}, "e31f_C_per_m2": {"r²SCAN+rVV10": -1.01, "r²SCAN": -0.97, "PBEsol": -1.09, "LDA": -1.14}, "thickness_coupling_kt2_percent": {"r²SCAN+rVV10": 5.1, "r²SCAN": 4.8, "PBEsol": 5.7, "LDA": 6.1}, "C33_GPa": {"r²SCAN+rVV10": 391, "r²SCAN": 390, "PBEsol": 361, "LDA": 379}, "C11_GPa": {"r²SCAN+rVV10": 411, "r²SCAN": 409, "PBEsol": 380, "LDA": 398}, "C12_GPa": {"r²SCAN+rVV10": 151, "r²SCAN": 148, "PBEsol": 146, "LDA": 154}, "C13_GPa": {"r²SCAN+rVV10": 108, "r²SCAN": 105, "PBEsol": 107, "LDA": 113}, "C44_GPa": {"r²SCAN+rVV10": 113, "r²SCAN": 114, "PBEsol": 102, "LDA": 106}, "sound_speed_along_c_km_per_s": {"r²SCAN+rVV10": 11.18, "r²SCAN": 11.16, "PBEsol": 10.82, "LDA": 10.97}, "gap_eV": {"r²SCAN+rVV10": 4.32, "r²SCAN": 4.33, "PBEsol": 3.6, "LDA": 3.85, "HSE06": 5.11}, "lattice_constants_A": {"r²SCAN+rVV10": [3.078, 5.011], "r²SCAN": [3.082, 5.018], "PBEsol": [3.087, 5.024], "LDA": [3.063, 4.984]}, "what_explains_them_in_r²SCAN+rVV10": {"c_over_a": 1.628, "mean_u": 0.3789, "least_and_most_buckling_of_a_column_A": [0.51, 0.69], "volume_per_cation_site_A3": 20.56, "density_g_per_cm3": 3.3, "by_element": {"Al": {"coordination": 3.9, "bond_A": 1.876, "bader_charge_e": 2.5, "born_charge_11_33_e": [2.54, 2.68], "shift_against_N_pm_per_MV_per_cm": 0.21, "shift_against_N_pm_per_percent_of_strain": 0.84}, "Mg": {"coordination": 4.0, "bond_A": 2.012, "bader_charge_e": 1.69, "born_charge_11_33_e": [1.81, 1.94], "shift_against_N_pm_per_MV_per_cm": 0.2, "shift_against_N_pm_per_percent_of_strain": 1.09}, "Si": {"coordination": 3.9, "bond_A": 1.773, "bader_charge_e": 3.15, "born_charge_11_33_e": [3.09, 3.22], "shift_against_N_pm_per_MV_per_cm": 0.15, "shift_against_N_pm_per_percent_of_strain": 0.75}, "N": {"coordination": 3.8, "bond_A": 1.871, "bader_charge_e": -2.49, "born_charge_11_33_e": [-2.52, -2.66]}}, "mean_stress_in_the_plane_GPa": -4.9, "effective_polar_frequency_11_33_per_cm": [681, 626], "ions'_part_of_the_permittivity_33": {"linear": 4.72, "between fields of ±1 MV/cm": 4.72}, "with_the_ions_clamped": {"e33_C_per_m2": -0.46, "C33_GPa": 491}, "ions'_part_of_e33_C_per_m2": {"linear": 1.77, "between strains of ±0.5%": 1.77}}}}, "changes": {"from": "AlN with Mg on 8.33% of the cation sites and Si on 8.33% of the cation sites, as a (0001) film at 0% biaxial strain", "the wurtzite phase's static permittivity along c": {"r²SCAN+rVV10": -0.17, "r²SCAN": -0.17, "PBEsol": -0.2, "LDA": -0.2, "methods_agree_on_the_sign": "yes"}, "the wurtzite phase's e33, in C/m²": {"r²SCAN+rVV10": -0.18, "r²SCAN": -0.18, "PBEsol": -0.19, "LDA": -0.2, "methods_agree_on_the_sign": "yes"}, "the wurtzite phase's d33 with its plane clamped, in pm/V": {"r²SCAN+rVV10": -0.77, "r²SCAN": -0.74, "PBEsol": -0.89, "LDA": -0.87, "methods_agree_on_the_sign": "yes"}, "the wurtzite phase's thickness coupling kt², in %": {"r²SCAN+rVV10": -1.8, "r²SCAN": -1.7, "PBEsol": -2.0, "LDA": -2.1, "methods_agree_on_the_sign": "yes"}, "the wurtzite phase's C33, in GPa": {"r²SCAN+rVV10": 28, "r²SCAN": 28, "PBEsol": 27, "LDA": 30, "methods_agree_on_the_sign": "yes"}}, "r²SCAN+rVV10_structure_of_the_wurtzite_phase": {"cell_A": [[9.234, 0.0, 0.0], [0.0, 10.663, 0.0], [0.0, 0.0, 10.023]], "fractional_positions": {"Al": "0.9991 0.9989 0.9987; 0.1675 0.2492 0.9976; 0.0011 0.1668 0.2497; 0.1651 0.4142 0.2509; 0.0015 0.9995 0.5009; 0.1689 0.2490 0.5019; 0.9991 0.1672 0.7502; 0.1674 0.4159 0.7464; 0.0007 0.4990 0.9965; 0.1693 0.7496 0.9983; 0.9985 0.6653 0.2527; 0.1674 0.9179 0.2511; 0.0005 0.5015 0.5031; 0.1609 0.7520 0.5022; 0.0002 0.6679 0.7505; 0.1652 0.9171 0.7521; 0.3345 0.9979 0.9962; 0.5010 0.2519 0.9996; 0.3336 0.1664 0.2493; 0.4984 0.4161 0.2488; 0.4963 0.2487 0.5023; 0.3349 0.1636 0.7512; 0.3325 0.5012 0.0010; 0.4986 0.7468 0.9955; 0.5026 0.9196 0.2521; 0.5035 0.7516 0.5000; 0.5000 0.9153 0.7515; 0.8319 0.2527 0.9962; 0.6641 0.1670 0.2523; 0.6651 0.9996 0.5015; 0.8331 0.2476 0.5007; 0.6651 0.1676 0.7495; 0.8333 0.4177 0.7491; 0.6676 0.5006 0.9965; 0.8331 0.7505 0.9961; 0.8307 0.9199 0.2542; 0.6663 0.5006 0.5006; 0.8351 0.7523 0.5023; 0.6689 0.6678 0.7477; 0.8351 0.9170 0.7501", "Mg": "0.3329 0.0002 0.5020; 0.4998 0.4167 0.7497; 0.3334 0.6683 0.7482; 0.6674 0.0011 0.9963", "Si": "0.3331 0.6627 0.2516; 0.3309 0.4976 0.4995; 0.8355 0.4168 0.2521; 0.6692 0.6655 0.2538", "N": "0.9982 0.9994 0.1891; 0.1658 0.2517 0.1873; 0.0005 0.1688 0.4377; 0.1717 0.4221 0.4388; 0.9998 0.0031 0.6891; 0.1659 0.2492 0.6903; 0.9988 0.1679 0.9411; 0.1679 0.4172 0.9390; 0.9911 0.4953 0.1929; 0.1764 0.7421 0.1952; 0.9974 0.6639 0.4379; 0.1563 0.9102 0.4333; 0.0001 0.4996 0.6895; 0.1552 0.7554 0.6856; 0.0012 0.6649 0.9443; 0.1649 0.9154 0.9441; 0.3343 0.9980 0.1888; 0.5006 0.2525 0.1907; 0.3319 0.1783 0.4327; 0.4919 0.4242 0.4393; 0.3318 0.9978 0.7035; 0.4987 0.2403 0.6852; 0.3341 0.1676 0.9425; 0.4990 0.4206 0.9567; 0.3302 0.5072 0.1959; 0.5017 0.7347 0.1978; 0.3329 0.6572 0.4313; 0.5090 0.9098 0.4346; 0.3225 0.4962 0.6672; 0.5122 0.7527 0.6818; 0.3324 0.6642 0.9512; 0.4919 0.9076 0.9394; 0.6679 0.0021 0.1992; 0.8320 0.2626 0.1925; 0.6661 0.1698 0.4398; 0.8340 0.4165 0.4281; 0.6686 0.0003 0.6912; 0.8343 0.2525 0.6874; 0.6672 0.1798 0.9356; 0.8345 0.4195 0.9393; 0.6775 0.5046 0.1981; 0.8230 0.7451 0.1931; 0.6693 0.6646 0.4276; 0.8339 0.9170 0.4417; 0.6785 0.5056 0.6822; 0.8348 0.7499 0.6886; 0.6676 0.6655 0.9400; 0.8444 0.9102 0.9356"}}, "run_times": ["one phase's search with PET-MAD, and its r²SCAN+rVV10 relaxations in our DFT code, 2 runs (96 atoms): 131 to 219 s each on 8 vCPUs (AMD EPYC).", "one phase's r²SCAN+rVV10 relaxations in our DFT code as a clamped film, with starts and steps from PET-MAD (96 atoms): 206 s on 8 vCPUs (Intel Xeon).", "r²SCAN+rVV10 relaxations and responses to fields and strains, for 1 phase, in our DFT code (96 atoms): 430 s on 16 vCPUs (AMD EPYC).", "the phases relaxed again in r²SCAN, in our DFT code, with steps from PET-MAD (96 atoms): 143 s on 8 vCPUs (Intel Xeon).", "r²SCAN relaxations and responses to fields and strains, for 1 phase, in our DFT code (96 atoms): 2,208 s on 16 vCPUs (Intel Xeon).", "the phases relaxed again in PBEsol, in our DFT code, with steps from PET-MAD (96 atoms): 85 s on 8 vCPUs (Intel Xeon).", "PBEsol relaxations and responses to fields and strains, for 1 phase, in our DFT code (96 atoms): 732 s on 16 vCPUs (AMD EPYC).", "the phases relaxed again in LDA, in our DFT code, with steps from PET-MAD (96 atoms): 42 s on 8 vCPUs (AMD EPYC).", "LDA relaxations and responses to fields and strains, for 1 phase, in our DFT code (96 atoms): 390 s on 16 vCPUs (Intel Xeon 6975P-C).", "HSE06 single points in our DFT code, with a search for lower electronic states (96 atoms): 139 s on 16 vCPUs (AMD EPYC)."]}